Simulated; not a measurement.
{"formula": "Ca2Ir3O8", "space_group": "R-3m", "property": "surface energy and work function", "of": {"face": "(0 1 -1 2)", "terminations": ["Ir, with O at 0.93 Å beneath it as cut", "O, with O at 0.09 Å and Ca at 0.36 Å beneath it as cut"]}, "method": {"name": "r²SCAN on a slab", "program": "dft", "known_error": "In our r²SCAN tests on four faces of Fe and Ni, work functions were 0.25 to 1.0 eV too low, and Fe's mean surface energy matched measurement; other magnets' are untested."}, "notes": ["The slab was started in the crystal's magnetic order, and no other was tried at the face.", "The surface stress is rough: in our test on one face of a metal, it went from 0.8 to 1.9 N/m with the mesh and the thickness.", "The cut breaks 7.8 Ir–O (2.00 to 2.03 Å) and 5.2 Ca–O (2.31 Å) bonds per nm², for the two new faces together.", "The slab's two sides differ, so its energy and stress are their means, and any pair of numbers is in the order of the terminations.", "The slab is bare and stoichiometric. A learned potential (PET-OMat) chose its cut and starting positions, from which r²SCAN relaxed it, with its middle held. A reconstruction may have been missed, and no other thickness was tried.", "The values leave out spin–orbit coupling.", "The remaining notes are on the crystal's structure and ground state.", "Without a U, r²SCAN can turn an insulating oxide or halide with moments into a metal.", "r²SCAN can give a metal moments that are too large, or that the real one lacks, and can choose the wrong order."], "caution": "The crystal's structure or ground state is in some doubt; see the notes after the results.", "values": {"mean_surface_energy_J_per_m2": 1.36, "work_function_eV": [4.51, 5.02], "mean_tensile_surface_stress_averaged_over_directions_N_per_m": -0.3, "outer_atoms_move_out_from_slab_middle_A": [{"Ir": -0.31}, {"O": -0.22}]}, "structure": {"cell": {"a": 6.268, "c": 14.942}, "sites": [["Ca", "6c", 0, 0, 0.354], ["Ir", "9d", 0.5, 0, 0.5], ["O", "6c", 0, 0, 0.1054], ["O", "18h", 0.1488, 0.8512, 0.235]], "relaxed_in": "r²SCAN", "starting_structure": "a calculated one, made by putting other elements into a structure from the Materials Project or the Crystallography Open Database and relaxing it with the learned potential PET-OMat", "slab": {"atoms": 39, "thickness_A": 13.2, "surface_cell": {"a": 6.16, "b": 6.27, "gamma": 90.0}}}, "ground_state": {"method": "r²SCAN", "program": "dft", "energy_above_hull_meV_per_atom": 56, "magnetic_order": "ferromagnetic", "kind_of_order_is_decided_in_this_method": false}, "notes_on_the_results": {"notes": ["Another cut of this face gives 1.31 J/m².", "The remaining notes are on the crystal's structure and ground state.", "The magnetic order is undecided, since a rougher run with opposed spins, which are slight within the atomic spheres, ended near or below parallel spins and wasn't followed up.", "Spin–orbit coupling takes the ground state's density of states at the Fermi level from 0.23 to 0.43 per eV per atom."]}, "run_times": {"this_property": ["The learned potential PET-OMat, first guess at the structure, which DFT may not use (13 atoms): 14 s on 4 vCPUs (AMD EPYC).", "The learned potential PET-OMat, screening and relaxations of candidate slabs, 3 runs (at most 96 atoms): from 2.8 min (1 face) to 9.4 min (13 faces) on 16 vCPUs (AMD EPYC), summing to 15 min.", "r²SCAN relaxation in a fixed cell (39 atoms, 36 k-points, spin-polarised, cell with vacuum, 6 steps): 47 s on 16 vCPUs (Intel Xeon).", "r²SCAN single point (39 atoms, 81 k-points, spin-polarised, cell with vacuum): 4 s on one H100 GPU.", "r²SCAN single point (13 atoms, 1,134 k-points, spin-polarised): 42 s on 16 vCPUs (Intel Xeon).", "r²SCAN relaxation in a fixed cell, 3 runs (spin-polarised, cell with vacuum): from 45 s (26 atoms, 36 k-points, 6 steps) to 9.2 min (78 atoms, 25 k-points, 7 steps) on 16 vCPUs, summing to 15 min.", "r²SCAN single point, 3 runs (spin-polarised): from 2.7 min (13 atoms, 1,053 k-points) to 20 min (26 atoms, 81 k-points, cell with vacuum) on 4 vCPUs, summing to 26 min.", "r²SCAN single point, 3 runs (spin-polarised): from 3.6 min (26 atoms, 735 k-points) to 11 min (78 atoms, 49 k-points, cell with vacuum) on 16 vCPUs (Intel Xeon), summing to 19 min.", "Together these used 15 vCPU-hours and 4 s of an H100.", "These runs were for 4 cuts of its faces together."]}}